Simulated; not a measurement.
{"formula": "Cs2IrBr2F4", "space_group": "I4/mmm", "property": "orbital make-up of the electronic states", "method": {"name": "r²SCAN+rVV10, with Löwdin's projections of the states", "program": "our DFT code", "known_error": "In our tests on 61 crystals, our DFT code and VASP agreed within 0.05 eV on a centre and 1 point on a share nine times in ten, but another choice of orbitals often changes a share by 10 to 60% of itself, and typically moves a centre by 0.1 eV, or by 0.3 for an early metal's d and 0.7 for a metal's p."}, "notes": ["Our DFT code projects the states on free atoms' orbitals, made orthogonal by Löwdin's method, and our own script averages over energy, so counts and shares are approximate.", "A shell's centre is the mean energy of the middle 80% of its filled states, over all its element's atoms, and its marks are the means around their 10% and 90% points. Its count includes its share of the bonds, so a formally empty shell has one too.", "What a shell has below the lowest energy that is counted, as in the 2s bands of N, O and F, is left out, so its count can be short.", "Energies are from the valence-band top, and states are counted down to −12 eV, or −17 for Cs 5p. A shell may have gaps between its marks, so its centre is a mean and needn't be a level. Weight in a distant band can pull a mark far out, and the centre too.", "The shares of the highest filled and the lowest empty state are means over any states that are degenerate with them. Those within 0.3 eV can differ, since a flatter band nearby can outweigh that state.", "The rest of the states lies in shells that aren't named, such as most elements' outer s, or in no orbital, as between the atoms. Most metals' empty p shells aren't projected on, so their neighbours' counts and shares take in part of that weight.", "The empty d shell of Cs isn't projected on, so the other atoms' shares take in part of that weight.", "These states are calculated without spin–orbit coupling, which would split Br 4p, Cs 5p and Ir 5d, and could mix or swap the make-up of the band edges.", "The remaining notes are on the crystal's structure and ground state.", "The ground state's two gaps alone don't show whether spin–orbit coupling has inverted the bands.", "Without a U, the gap in r²SCAN+rVV10 of a compound with moments on an open d shell can be several times too narrow.", "With spin–orbit coupling a gap in r²SCAN+rVV10 is usually too narrow, unless the bands are inverted, so it needn't be nearer the real one than the gap without.", "The magnetic orders were compared without spin–orbit coupling, which is strong on Ir, and can change which is lowest.", "r²SCAN+rVV10 can choose the wrong magnetic order, or give one to a crystal that really has none."], "caution": "The crystal's structure or ground state is in some doubt; see the notes after the results.", "values": {"filled_shells": {"Cs 5p": {"electrons_per_atom": 6.0, "centre_eV": -7.19, "lower_mark_eV": -7.5, "upper_mark_eV": -6.3}, "Ir 5d": {"electrons_per_atom": 6.7, "centre_eV": -3.27, "lower_mark_eV": -6.9, "upper_mark_eV": -0.3}, "Br 4p": {"electrons_per_atom": 5.4, "centre_eV": -2.0, "lower_mark_eV": -4.7, "upper_mark_eV": -0.8}, "F 2p": {"electrons_per_atom": 5.6, "centre_eV": -4.66, "lower_mark_eV": -6.8, "upper_mark_eV": -2.6}}, "shares_within_0.3_eV_of_the_valence_band_top_percent": {"Ir 5d": 53, "Br 4p": 33, "F 2p": 13, "the rest": 2}, "shares_within_0.3_eV_of_the_conduction_band_bottom_percent": {"Ir 5d": 72, "F 2p": 27, "the rest": 1}, "shares_of_the_highest_filled_state_percent": {"Ir 5d": 50, "Br 4p": 37, "F 2p": 13, "the rest": 1}, "shares_of_the_lowest_empty_state_percent": {"Ir 5d": 72, "F 2p": 25, "the rest": 3}, "other_spins_edge_below_the_valence_band_top_eV": 0.19, "other_spins_edge_above_the_conduction_band_bottom_eV": 1.3, "top_and_bottom_have_opposite_spins": false}, "structure": {"cell": {"a": 7.114, "c": 8.395}, "sites": [["Cs", "4d", 0, 0.5, 0.25], ["Ir", "2a", 0, 0, 0], ["Br", "4e", 0, 0, 0.296], ["F", "8h", 0.1926, 0.1926, 0]], "relaxed_in": "r²SCAN+rVV10", "starting_structure": "a calculated one, made by putting other elements into a structure from the Materials Project or the Crystallography Open Database and relaxing it with the learned potential PET-OMat"}, "ground_state": {"method": "r²SCAN+rVV10", "program": "our DFT code", "energy_above_hull_meV_per_atom": 21, "magnetic_order": "ferromagnetic", "kind_of_order_is_decided_in_this_method": false}, "notes_on_the_results": {"notes": ["The highest energy at which Cs 5p holds most of the states is −6.86 eV, with no empty range between that and the next filled states.", "The remaining notes are on the crystal's structure and ground state.", "The magnetic order is undecided, since the lowest states are too close to rank with confidence.", "The gap depends on the order: in r²SCAN+rVV10 and on the same k-points, another state, with opposed spins and no net moment, has a gap that is 0.09 eV wider."]}, "run_times": {"this_property": ["Our DFT code, r²SCAN+rVV10 single point with density of states (9 atoms, 6×6×6 k-mesh, 11×11×11 k-mesh for the density of states, spin-polarised): 29 s on 16 vCPUs (Intel Xeon)."]}}